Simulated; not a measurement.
{"formula": "MnTeS2", "space_group": "P2/m", "property": "magnetic moments under pressure", "method": {"name": "r²SCAN+rVV10, from cells of slightly less and more volume with the shape and atoms relaxed, at 0 K", "program": "dft", "known_error": "In our tests of r²SCAN on three strongly magnetic metals, the net moment's fall with pressure was within 12% of the measured one in two of them, but three times too small in YFe₂, and in 29 crystals whose d ln m/d ln V was 1 or more, another meta-GGA found no magnetic order in half, and typically differed by a factor of two in the rest."}, "notes": ["Its molecules, chains or layers are only weakly bound to one another, so the modulus, and any slope per GPa, is rough.", "The values leave out spin–orbit coupling.", "The remaining notes are on the crystal's structure and ground state.", "Without a U, r²SCAN+rVV10 can turn an insulating sulfide or selenide with moments into a metal, as r²SCAN did GaV₄S₈ in our tests, though most such metals had no gap in HSE06 either.", "r²SCAN+rVV10 can give a metal moments that are too large, or that the real one lacks, and can choose the wrong order."], "caution": "The crystal's structure or ground state is in some doubt; see the notes after the results.", "structure": {"cell": {"a": 5.776, "b": 6.568, "c": 10.018, "beta": 100.61}, "sites": [["Mn", "1a", 0, 0, 0], ["Mn", "1b", 0, 0.5, 0], ["Mn", "2j", 0.5, 0.2479, 0], ["Te", "4o", 0.263, 0.2746, 0.4485], ["S", "2m", 0.374, 0, 0.1367], ["S", "2n", 0.3759, 0.5, 0.1336], ["S", "4o", 0.1249, 0.2499, 0.8638]], "relaxed_in": "r²SCAN+rVV10", "starting_structure": "a calculated one from the Alexandria database"}, "values": {"log_moment_slope_with_log_volume": 0.22, "hydrostatic_bulk_modulus_GPa": 19.8}, "ground_state": {"method": "r²SCAN+rVV10", "program": "dft", "energy_above_hull_meV_per_atom": 56, "magnetic_order": "ferrimagnetic", "kind_of_order_is_decided_in_this_method": false}, "notes_on_the_results": {"notes": ["With 2% less and more volume (steps of 0.02 in ln V), and the shape and atoms relaxed, in the same magnetic order, the pressure changes by +0.42 and −0.37 GPa, which is a bulk modulus of 19.8 GPa. Each 1% of volume changes a by 0.05%, b by 0.17% and c by 0.77%, and the angles too.", "The integral of the spin density's size, which is 0.87 μB per atom, changes by −0.49% when squeezed and by +0.40% when stretched, so d ln m/d ln V is 0.22. The net moment changes by +0.003 and 0.000 μB per formula unit.", "The remaining notes are on the crystal's structure and ground state.", "The crystal's relaxation began in space group Cm with 8 atoms in the primitive cell, and didn't keep that symmetry.", "The magnetic order is undecided, since a start with parallel spins from this structure ends lower.", "Against the structure on which the magnetic orders were first compared, the lowest one's relaxation strains the crystal by up to 9.0% and shifts atoms by up to 0.86 Å.", "Relaxed from the crystal's structure, a start with parallel spins ends as low or lower, so the magnetic order is in doubt."]}, "run_times": {"this_property": ["r²SCAN+rVV10 relaxation in a fixed cell, 11 runs (32 atoms, 144 k-points, spin-polarised): from 7.5 min (4 steps) to 14 min (7 steps) on 16 vCPUs (AMD EPYC), summing to 1.9 h."]}}